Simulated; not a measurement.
{"formula": "RuSi2", "space_group": "Cmce", "property": "electric field gradients and quadrupole couplings", "method": {"name": "r²SCAN", "program": "dft", "known_error": "In our tests on 74 crystals, 83 quadrupole couplings of various elements lay typically 10% from the measured ones, and within 25% four times in five, though small ones can be far off."}, "notes": ["The gradients are for atoms at rest. Vzz is the tensor's principal value of largest size. A coupling is the size of eQVzz/h, for the isotope's tabulated quadrupole moment Q (Stone, IAEA, INDC(NDS)-0833, 2021). A site's number counts its element's sites in the structure's order.", "The remaining notes are on the crystal's structure and ground state.", "In an intermetallic compound, boride, carbide or silicide of a transition metal, the gap in r²SCAN can be too wide as well as too narrow."], "caution": "Some of these results are doubtful; see the notes after them.", "values": {"sites": {"Ru1": {"Vzz_1e21_V_per_m2": 3.35, "asymmetry": 0.59, "Vzz_axis": "along a", "isotope": "101Ru", "quadrupole_coupling_size_MHz": 37.3, "highest_NQR_line_MHz": 10.5}, "Ru2": {"Vzz_1e21_V_per_m2": -1.41, "asymmetry": 0.45, "Vzz_axis": "along a", "isotope": "101Ru", "quadrupole_coupling_size_MHz": 15.6, "highest_NQR_line_MHz": 4.52}, "Si1": {"Vzz_1e21_V_per_m2": 3.57, "asymmetry": 0.98}, "Si2": {"Vzz_1e21_V_per_m2": 4.34, "asymmetry": 0.92}}}, "structure": {"cell": {"a": 10.137, "b": 8.071, "c": 8.172}, "sites": [["Ru", "8d", 0.2148, 0, 0], ["Ru", "8f", 0, 0.1887, 0.1829], ["Si", "16g", 0.1269, 0.0508, 0.7248], ["Si", "16g", 0.1277, 0.2227, 0.4441]], "relaxed_in": "r²SCAN", "starting_structure": "a calculated one from the Materials Project"}, "ground_state": {"method": "r²SCAN", "program": "dft", "energy_above_hull_meV_per_atom": 0, "magnetic_order": "none"}, "notes_on_the_results": {"notes": ["By Löwdin's projections, Ru1's d orbitals hold 7.56 electrons, and dxy + dx²−y² − (dxz + dyz)/2 − dz² is +0.01, with z along the axis of Vzz; Ru2's d orbitals hold 7.56 electrons, and dxy + dx²−y² − (dxz + dyz)/2 − dz² is −0.13, with z along the axis of Vzz. These counts move charge from anions to cations, so they compare only between sites with like neighbours, and to about 0.03 electron. A positive imbalance makes Vzz more positive, but uneven p orbitals, which aren't counted, often outweigh it.", "Where the asymmetry is near 1, Vzz's sign and axis say little."]}, "run_times": {"this_property": ["r²SCAN single point with electric field gradients (24 atoms, 128 k-points): 6 s on 16 vCPUs (AMD EPYC).", "r²SCAN single point (24 atoms, 128 k-points): 19 s on 16 vCPUs (AMD EPYC).", "Together these used 6.7 vCPU-minutes."]}}